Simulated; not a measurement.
{"formula": "Y3Ir2Ga2", "space_group": "Pbcm", "property": "Mössbauer parameters", "of": {"nucleus": "193Ir"}, "method": {"name": "r²SCAN", "program": "dft", "known_error": "These runs use's own PAW data, which differ from the ground state's."}, "notes": ["Spin–orbit coupling is left out, which can move the gradients at and beside Ir. In our tests it moved some heavy elements' by next to nothing, and Bi's in Bi₂Se₃ by over half."], "structure": {"cell": {"a": 5.548, "b": 7.779, "c": 13.641}, "sites": [["Y", "4d", 0.121, 0.238, 0.25], ["Y", "8e", 0.3495, 0.6016, 0.0983], ["Ir", "8e", 0.1489, 0.5347, 0.5932], ["Ga", "4c", 0.1315, 0.25, 0], ["Ga", "4d", 0.378, 0.8951, 0.25]], "relaxed_in": "r²SCAN", "starting_structure": "a calculated one from the Alexandria database"}, "values": {"sites": {"Ir": {"isomer_shift_mm_per_s": 1.24, "quadrupole_splitting_mm_per_s": 5.51, "Vzz_1e21_V_per_m2": 35.1, "asymmetry": 0.34, "Vzz_axis": "at 88° to its shortest bond (to Ga)"}}}, "ground_state": {"method": "r²SCAN", "program": "dft", "energy_above_hull_meV_per_atom": 0, "magnetic_order": "none"}, "notes_on_the_results": {"notes": ["The parameters are for atoms at rest. Velocities are for the γ ray of 73 keV. The splitting has the sign of eQVzz, for the ground level's tabulated quadrupole moment Q of +751 mb (Stone, IAEA, INDC(NDS)-0833, 2021).", "By Löwdin's projections in the DFT code, Ir's d orbitals hold 8.15 electrons, and dxy + dx²−y² − (dxz + dyz)/2 − dz² is −0.13, with z along the axis of Vzz. These counts move charge from anions to cations, so they compare only between sites with like neighbours, and to about 0.03 electron. A positive imbalance makes Vzz more positive, but uneven p orbitals, which aren't counted, often outweigh it.", "The isomer shift is against Ir metal, from the density at the nucleus by a straight line that is fitted to the measured shifts of 7 sites. So few sites make the known error itself unsure, and five of them are complex ions, which we calculated in salts of our own choice."]}, "run_times": {"this_property": ["r²SCAN single point with electric field gradients (28 atoms, 180 k-points): 2.7 min on 4 vCPUs (Intel Xeon).", "r²SCAN single point with electric field gradients on a coarser k-mesh as a check (28 atoms, 108 k-points): 1.7 min on 4 vCPUs (Intel Xeon).", "r²SCAN single point (28 atoms, 168 k-points): 24 s on 16 vCPUs (AMD EPYC).", "Together these used 24 vCPU-minutes."]}}